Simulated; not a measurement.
{"formula": "Sc5Ta", "space_group": "Amm2", "property": "electric field gradients and quadrupole couplings", "method": {"name": "r²SCAN", "program": "dft", "known_error": "In our tests on 74 crystals, none a known magnet or with a U, 83 quadrupole couplings lay typically 10% from the measured ones, but small ones can be far off, and in four salts with nearly degenerate d orbitals Fe's Mössbauer splittings were mostly 1.6 to 3 times too large."}, "notes": ["The gradients are for atoms at rest. Vzz is the tensor's principal value of largest size. A coupling is the size of eQVzz/h, for the isotope's tabulated quadrupole moment Q (Stone, IAEA, INDC(NDS)-0833, 2021). A site's number counts its element's sites in the structure's order.", "Spin–orbit coupling is left out, which can move the gradients at and beside Ta. In our tests it moved some heavy elements' by next to nothing, and Bi's in Bi₂Se₃ by over half.", "The gradients are those of the magnetic state, whose order, uneven filling of the orbitals or slight distortion can give a site a gradient or an asymmetry that the structure's symmetry forbids. Where it makes a site's atoms differ, the largest is given. An NQR line leaves out the hyperfine field of that order, which would split it."], "caution": "Some of these results are doubtful; see the notes after them.", "structure": {"cell": {"a": 5.128, "b": 3.165, "c": 17.05}, "sites": [["Sc", "2a", 0, 0, 0], ["Sc", "2a", 0, 0, 0.3283], ["Sc", "2a", 0, 0, 0.6571], ["Sc", "2b", 0.5, 0, 0.2145], ["Sc", "2b", 0.5, 0, 0.8986], ["Ta", "2b", 0.5, 0, 0.5554]], "relaxed_in": "r²SCAN", "starting_structure": "a calculated one from the Alexandria database"}, "values": {"sites": {"Sc1": {"Vzz_1e21_V_per_m2": -1.67, "asymmetry": 0.84, "Vzz_axis": "along a", "isotope": "45Sc", "quadrupole_coupling_size_MHz": 8.89, "highest_NQR_line_MHz": 1.76}, "Sc2": {"Vzz_1e21_V_per_m2": 1.24, "asymmetry": 0.55, "Vzz_axis": "along a", "isotope": "45Sc", "quadrupole_coupling_size_MHz": 6.6, "highest_NQR_line_MHz": 1.37}, "Sc3": {"Vzz_1e21_V_per_m2": 1.37, "asymmetry": 0.43, "Vzz_axis": "along b (towards a neighbouring Sc)", "isotope": "45Sc", "quadrupole_coupling_size_MHz": 7.27, "highest_NQR_line_MHz": 1.53}, "Sc4": {"Vzz_1e21_V_per_m2": 2.48, "asymmetry": 0.53, "Vzz_axis": "along a", "isotope": "45Sc", "quadrupole_coupling_size_MHz": 13.2, "highest_NQR_line_MHz": 2.74}, "Sc5": {"Vzz_1e21_V_per_m2": -3.11, "asymmetry": 0.23, "Vzz_axis": "along c", "isotope": "45Sc", "quadrupole_coupling_size_MHz": 16.5, "highest_NQR_line_MHz": 3.52}, "Ta": {"Vzz_1e21_V_per_m2": -16.1, "asymmetry": 0.23, "isotope": "181Ta", "quadrupole_coupling_size_MHz": 1236, "highest_NQR_line_MHz": 264}}}, "ground_state": {"method": "r²SCAN", "program": "dft", "energy_above_hull_meV_per_atom": 108, "magnetic_order": "ferromagnetic", "kind_of_order_is_decided_in_this_method": false}, "notes_on_the_results": {"notes": ["At Ta, a coarser mesh of k-points may change the gradient by up to a quarter, or by 0.04 × 10²¹ V/m² where it is small.", "Where the asymmetry is near 1, Vzz's sign and axis say little.", "The remaining notes are on the crystal's structure and ground state.", "The magnetic order is undecided, since the lowest states are too close to rank with confidence. DFT often gives a metal weak moments that the real one lacks, so this one's may not be real."]}, "run_times": {"this_property": ["r²SCAN single point with electric field gradients, 2 runs (6 atoms, spin-polarised): 81 s (1,280 k-points) and 2.2 min (2,880 k-points) on 16 vCPUs (AMD EPYC)."]}}